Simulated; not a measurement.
{"formula": "Sr4SnBi", "space_group": "P4/mmm", "property": "plasma frequency and Fermi velocity", "method": {"name": "r²SCAN", "program": "The DFT code and BoltzTraP2 26.3.1", "known_error": "In our tests on 28 metals, its plasma frequencies missed the measured ones by 13% in the median and were mostly too high, most of all in the magnets Fe and FeSn, at 1.7 and 2.6 times the measured."}, "notes": ["BoltzTraP2 interpolated the bands from 90 irreducible k-points. The sums over the Fermi surface are at 300 K, without spin–orbit coupling. The plasma frequency is Drude's, unscreened. All electrons are taken to have one mean free path λ, which isn't calculated. Correlations that make electrons heavier are left out.", "These are the figures of the magnetic order that is given, and can change much with that order."], "caution": "The crystal's structure or ground state is in some doubt; see the notes after the results.", "structure": {"cell": {"a": 5.642, "c": 7.978}, "sites": [["Sr", "4i", 0, 0.5, 0.2431], ["Sn", "1a", 0, 0, 0], ["Bi", "1d", 0.5, 0.5, 0.5]], "relaxed_in": "r²SCAN", "starting_structure": "a calculated one from the Alexandria database"}, "values": {"plasma_frequency_eV": 2.28, "rms_fermi_velocity_1e5_m_per_s": 4.48, "resistivity_times_mean_free_path_1e-16_ohm_m2": 45.8, "lowest_plasma_frequency_eV": 2.25, "highest_plasma_frequency_eV": 2.33, "resistivity_times_mean_free_path_along_best_axis_1e-16_ohm_m2": 44.9, "resistivity_times_mean_free_path_along_worst_axis_1e-16_ohm_m2": 46.3, "spin_polarisation_of_current_percent": 68}, "ground_state": {"method": "r²SCAN", "program": "dft", "energy_above_hull_meV_per_atom": 43, "magnetic_order": "ferromagnetic", "kind_of_order_is_decided_in_this_method": false}, "notes_on_the_results": {"notes": ["The plasma frequency is 2.25 eV in the ab plane and 2.33 along c, with a root mean square of 2.28.", "The resistivity times λ is 46.3 × 10⁻¹⁶ Ω m² in the ab plane and 44.9 along c, with a harmonic mean of 45.8.", "The mean plasma frequency is 2.09 eV for the majority spin and 0.92 eV for the minority spin, which add in squares. In these sums the two spins have 0.23 and 0.19 states per eV and atom, with root-mean-square velocities of 5.58 and 2.65 × 10⁵ m/s. With one relaxation time, the current's spin polarisation is 68%, in favour of the majority spin.", "The remaining notes are on the crystal's structure and ground state.", "The magnetic order is undecided, since a rougher run with opposed spins, which are slight within the atomic spheres, ended near or below parallel spins and wasn't followed up. DFT often gives a metal weak moments that the real one lacks, so this one's may not be real."]}, "run_times": {"this_property": ["r²SCAN single point with band energies, 3 runs (6 atoms, 392 k-points, spin-polarised): from 15 s (bands at 39 k-points) to 21 s (bands at 320 k-points) on 16 vCPUs (AMD EPYC), summing to 51 s.", "BoltzTraP2, band interpolation and Boltzmann transport, 2 runs (6 atoms, 4 bands): 4 s (39 irreducible k-points) and 4 s (90 irreducible k-points) on 4 vCPUs (AMD EPYC).", "Together these used 14 vCPU-minutes."]}}